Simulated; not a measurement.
{"formula": "PdCu3Au3", "space_group": "R-3", "property": "Mössbauer parameters", "of": {"nucleus": "197Au"}, "method": {"name": "r²SCAN", "program": "dft", "known_error": "Those of linear gold(I) were 11 to 38% too small, and those of square-planar gold(III) up to 1.9 mm/s off, most of all where the measured one is near zero."}, "notes": ["Spin–orbit coupling is left out, which can move the gradients at and beside Au. In our tests it moved some heavy elements' by next to nothing, and Bi's in Bi₂Se₃ by over half.", "Where the asymmetry is near 1, the signs and Vzz's axis say little."], "structure": {"cell": {"a": 7.288, "c": 13.394}, "sites": [["Pd", "6c", 0, 0, 0.2401], ["Cu", "18f", 0.0481, 0.2294, 0.9187], ["Au", "18f", 0.0304, 0.243, 0.4148]], "relaxed_in": "r²SCAN", "starting_structure": "a calculated one from the Alexandria database"}, "values": {"sites": {"Au": {"isomer_shift_mm_per_s": null, "quadrupole_splitting_mm_per_s": 0.23, "Vzz_1e21_V_per_m2": 1.96, "asymmetry": 0.82, "Vzz_axis": "at 46° to its shortest bond (to Cu)"}}}, "ground_state": {"method": "r²SCAN", "program": "dft", "energy_above_hull_meV_per_atom": 35, "magnetic_order": "none"}, "notes_on_the_results": {"notes": ["The parameters are for atoms at rest. Velocities are for the γ ray of 77.3 keV. The splitting has the sign of eQVzz, for the ground level's tabulated quadrupole moment Q of +547 mb (Stone, IAEA, INDC(NDS)-0833, 2021).", "At Au the isomer shift comes out as +1.09 mm/s.", "By Löwdin's projections in the DFT code, Au's d orbitals hold 9.76 electrons, and dxy + dx²−y² − (dxz + dyz)/2 − dz² is +0.01, with z along the axis of Vzz. These counts move charge from anions to cations, so they compare only between sites with like neighbours, and to about 0.03 electron. A positive imbalance makes Vzz more positive, but uneven p orbitals, which aren't counted, often outweigh it.", "The isomer shift is against a source in Pt, from the density at the nucleus by a straight line that is fitted to the measured shifts of 12 sites. It misses those by nearly a fifth of their range, so the shift isn't given as a value."]}, "run_times": {"this_property": ["r²SCAN single point with electric field gradients (14 atoms, 1,125 k-points): 39 s on 16 vCPUs (Intel Xeon).", "r²SCAN single point with electric field gradients on a coarser k-mesh as a check (14 atoms, 484 k-points): 81 s on 4 vCPUs (Intel Xeon).", "r²SCAN single point (14 atoms, 484 k-points): 42 s on 16 vCPUs (Intel Xeon).", "Together these used 27 vCPU-minutes."]}}